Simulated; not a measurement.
{"formula": "GaSbO4", "space_group": "I4_1md", "property": "Pockels effect", "method": {"name": "r²SCAN perturbation theory for χ⁽²⁾, the Raman tensors, the Born charges and the vibrations at Γ, in a clamped cell at 0 K and at low optical frequency", "program": "The DFT code, with our own scripts for combining those by Veithen, Gonze and Ghosez's formula", "known_error": "In our tests on ten bulk crystals with gaps over 1.5 eV in r²SCAN, a main entry was typically 16% from the measured one and 0.6 to 1.3 times it, but three or four times off against films of AlN and GaN, and other entries were rougher."}, "notes": ["r is in Voigt's notation, with x, y and z along a, b and c. Symmetry gives the entries that aren't listed, and all change sign in the inverted crystal.", "Each largest value is over all polarisations of the light and directions of the field. The field's sense, which isn't given, is the one that makes r positive, and its parts' signs follow that.", "A field E changes the refractive index n by −n³rE/2.", "The values leave out spin–orbit coupling.", "The remaining notes are on the crystal's structure and ground state.", "The gap in r²SCAN is typically 20 to 30% too narrow, by our tests."], "structure": {"cell": {"a": 6.509, "c": 6.091}, "sites": [["Ga", "4a", 0, 0, 0], ["Sb", "4a", 0, 0, 0.4858], ["O", "8b", 0, 0.1917, 0.7418], ["O", "8b", 0, 0.1976, 0.2445]], "relaxed_in": "r²SCAN", "starting_structure": "a calculated one from the Open Quantum Materials Database"}, "values": {"largest_r_pm_per_V": 0.45, "largest_n3r_pm_per_V": 4.03, "largest_n3r_over_the_permittivity_along_the_field_pm_per_V": 0.4, "of_the_largest_r": {"light_polarised": "along c", "field": "along c", "electrons_part_pm_per_V": 0.05, "ions_part_pm_per_V": 0.4, "clamped_permittivity_along_the_field": 10.1, "vibrations_that_give_most": [{"frequency_cm-1": 517, "part_pm_per_V": 0.42, "kinetic_energy": "94% on O"}, {"frequency_cm-1": 332, "part_pm_per_V": 0.23, "kinetic_energy": "70% on Ga and 24% on Sb"}, {"frequency_cm-1": 757, "part_pm_per_V": -0.15, "kinetic_energy": "98% on O"}]}, "r_pm_per_V": {"r33": 0.45, "r13": 0.44, "r51": -0.05}, "electrons_parts_pm_per_V": {"r33": 0.05, "r13": 0.03, "r51": 0.02}, "ions_parts_pm_per_V": {"r33": 0.4, "r13": 0.41, "r51": -0.08}, "refractive_indices_for_light_polarised": {"across c": 1.995, "along c": 2.069}}, "ground_state": {"method": "r²SCAN", "program": "dft", "energy_above_hull_meV_per_atom": 0, "magnetic_order": "none"}, "notes_on_the_results": {"notes": ["The electrons' response keeps r²SCAN's own gap, which is about 1.7 eV on its k-mesh, though a mesh can miss the band edges. The cell is clamped, as above its acoustic resonances, so the part that a piezoelectric strain adds is left out.", "The product n³r is largest for about the same light and field as r.", "The ratio of n³r to the clamped permittivity along the field is largest for about the same light and field as r."]}, "run_times": {"this_property": ["r²SCAN DFPT Raman tensors and χ⁽²⁾ with their ground state (12 atoms, 4×4×4 k-mesh, 7×7×7 k-mesh for the density and further k-points of its own for the field's response): 72 s on 16 vCPUs (AMD EPYC).", "r²SCAN DFPT Γ-point phonons, permittivity and Born charges with their ground state (12 atoms, 5×5×5 k-mesh, further k-points of its own for the field's response): 25 s on 16 vCPUs (AMD EPYC).", "Together these used 26 vCPU-minutes."]}}